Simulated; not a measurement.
{"formula": "Cs3NaMn2I9", "space_group": "P-3m1", "property": "magnetic ground state among collinear orders", "method": {"name": "r²SCAN+U+rVV10 (U = 1.7 eV on Mn)", "program": "dft", "known_error": "On oxides and halides with a U in our tests, it told rightly whether a magnet has a net moment or is an antiferromagnet in 158 of 184, missed measured ordered moments by 0.3 μB on average, and gave an order to 10 of 11 that really have none. Its competing phases and elements may have used any of our builds. Put on one zero, their energies agreed within 0.13 meV per atom in nine of ten, but about one magnetic run in fifty ended in another state."}, "notes": ["The moments are spins alone, and a site's is that within a sphere whose radius is about 0.4 of its atom's shortest bond.", "A label such as I1 counts that element's sites, in the structure's order.", "The values with spin–orbit coupling rest on a further run, with no atom moved and the spins started along c. All the others leave it out.", "The polarisation is averaged over about 0.1 eV.", "Moments that are too large can reverse the polarisation's sign, as they do in iron."], "caution": "Some of these results are doubtful; see the notes after them.", "values": {"magnetic_order": "ferromagnetic", "kind_of_order_is_decided_in_this_method": true, "net_moment_μB_per_formula_unit": 9.03, "magnetisation_T": 0.18, "site_moments_μB": {"Mn": 4.46, "I1": -0.05}, "spin_polarisation_at_fermi_level_percent": 62, "with_spin_orbit": {"sizes_of_spin_moments_μB": {"Mn": 4.48}, "net_spin_moment_μB_per_formula_unit": 9.28}, "without_it_on_the_same_k_points": {"sizes_of_spin_moments_μB": {"Mn": 4.46}, "net_spin_moment_μB_per_formula_unit": 9.04}, "list_of_orders": [{"order": "parallel spins", "energy_meV_per_magnetic_atom": 0}, {"order": "spins opposed in none of the Mn–Mn pairs at 5.87 Å and all at 8.25 Å", "energy_meV_per_magnetic_atom": 5.4}, {"order": "spins opposed in 1/6 of the Mn–Mn pairs at 5.87 Å and 1/3 at 8.25 Å", "energy_meV_per_magnetic_atom": 29}, {"order": "spins opposed in 1/3 of the Mn–Mn pairs at 5.87 Å and 1/3 at 8.25 Å", "energy_meV_per_magnetic_atom": 43}, {"order": "spins opposed in all of the Mn–Mn pairs at 5.87 Å and all at 8.25 Å", "energy_meV_per_magnetic_atom": 87}]}, "structure": {"cell": {"a": 8.239, "c": 10.187}, "sites": [["Cs", "1a", 0, 0, 0], ["Cs", "2d", "1/3", "2/3", 0.3387], ["Na", "1b", 0, 0, 0.5], ["Mn", "2d", "1/3", "2/3", 0.8309], ["I", "3e", 0.5, 0, 0], ["I", "6i", 0.171, 0.829, 0.6791]], "relaxed_in": "r²SCAN+U+rVV10 (U = 1.7 eV on Mn)", "starting_structure": "a calculated one from the Alexandria database"}, "ground_state": {"method": "r²SCAN+U+rVV10", "program": "dft", "energy_above_hull_meV_per_atom": 55}, "notes_on_the_results": {"notes": ["By their coarse meshes of k-points, the list's energies can be several meV off.", "The pairs that I bridges at over 140° are Mn–I–Mn at 5.87 Å (180°).", "This is the lowest state found from 11 collinear starts. The list's distances and energies, per Mn, are from rougher runs with fewer k-points, on the structure relaxed from parallel spins. With the two compared states relaxed and with the full k-points, the best other state lies 4.7 meV per Mn higher. The list leaves out further states, from +50 up.", "The electrons with a U may settle in several states, and this is the lowest that a search found in this cell.", "The ground state's Fermi level lies about 0.2 eV below a gap of about 2.0 eV, with 1 hole between them for every 15 atoms. The minority spin has a gap of 2.99 eV, with the Fermi level within 0.05 eV of its lower edge.", "The crystal comes out as a metal with its U, which suits insulators: a U favours moments, and an order of charges or orbitals that would open a gap can be missed."]}}